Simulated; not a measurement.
{"formula": "Y2MgCo2", "space_group": "C2/c", "property": "electric field gradients and quadrupole couplings", "method": {"name": "r²SCAN", "program": "dft", "known_error": "In our tests on 74 crystals, none a known magnet or with a U, 83 quadrupole couplings lay typically 10% from the measured ones, but small ones can be far off, and in four salts with nearly degenerate d orbitals Fe's Mössbauer splittings were mostly 1.6 to 3 times too large."}, "notes": ["The gradients are for atoms at rest. Vzz is the tensor's principal value of largest size. A coupling is the size of eQVzz/h, for the isotope's tabulated quadrupole moment Q (Stone, IAEA, INDC(NDS)-0833, 2021).", "The gradients are those of the magnetic state, whose order, uneven filling of the orbitals or slight distortion can give a site a gradient or an asymmetry that the structure's symmetry forbids. Where it makes a site's atoms differ, the largest is given. An NQR line leaves out the hyperfine field of that order, which would split it.", "The remaining notes are on the crystal's structure and ground state.", "r²SCAN puts the magnetic metals Cr, Fe and Co too low in energy beside many of their compounds, so one that has been made can seem unstable, most of all where that element is among its competing phases.", "r²SCAN can give a metal moments that are too large, or that the real one lacks, and can choose the wrong order."], "caution": "Some of these results are doubtful; see the notes after them.", "values": {"sites": {"Y": {"Vzz_1e21_V_per_m2": -4.59, "asymmetry": 0.68}, "Mg": {"Vzz_1e21_V_per_m2": 0.91, "asymmetry": 0.94, "isotope": "25Mg", "quadrupole_coupling_size_MHz": 4.39, "highest_NQR_line_MHz": 1.17}, "Co": {"Vzz_1e21_V_per_m2": -1.75, "asymmetry": 0.69, "Vzz_axis": "at 90° to its shortest bond (to Co)", "isotope": "59Co", "quadrupole_coupling_size_MHz": 17.8, "highest_NQR_line_MHz": 3.61}}}, "structure": {"cell": {"a": 10.118, "b": 5.549, "c": 7.579, "beta": 104.2}, "sites": [["Y", "8f", 0.149, 0.1422, 0.1468], ["Mg", "4e", 0, 0.6212, 0.25], ["Co", "8f", 0.1553, 0.3405, 0.5071]], "relaxed_in": "r²SCAN", "starting_structure": "a calculated one from the Alexandria database"}, "ground_state": {"method": "r²SCAN", "program": "dft", "energy_above_hull_meV_per_atom": 82, "magnetic_order": "antiferromagnetic"}, "notes_on_the_results": {"notes": ["By Löwdin's projections, Co's d orbitals hold 7.93 electrons, and dxy + dx²−y² − (dxz + dyz)/2 − dz² is −0.10, with z along the axis of Vzz. These counts move charge from anions to cations, so they compare only between sites with like neighbours, and to about 0.03 electron. A positive imbalance makes Vzz more positive, but uneven p orbitals, which aren't counted, often outweigh it.", "At Y and Mg, a coarser mesh of k-points may change the gradient by up to a quarter, or by 0.04 × 10²¹ V/m² where it is small.", "Where the asymmetry is near 1, Vzz's sign and axis say little.", "The remaining notes are on the crystal's structure and ground state.", "Another structure of this formula, one built by analogy with a form of Y₂Co₂Cd, in space group Cmmm, lies 78 meV per atom below the crystal."]}, "run_times": {"this_property": ["r²SCAN single point with electric field gradients, 2 runs (10 atoms, spin-polarised): 3.0 min (1,008 k-points) and 5.6 min (1,920 k-points) on 16 vCPUs (AMD EPYC).", "r²SCAN single point (10 atoms, 450 k-points, spin-polarised): 1.8 min on 16 vCPUs (AMD EPYC).", "Together these used 2.8 vCPU-hours."]}}